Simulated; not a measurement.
{"formula": "MgIrF6", "space_group": "P312", "property": "band gap", "method": {"name": "HSE06, without phonons or spin–orbit coupling", "program": "The DFT code (and the DFT code for the ground state's spin–orbit coupling)", "known_error": "In our one test on a magnet of a 4d or 5d metal HSE06's gap was about 2 eV wider than the measured one, and in 44 magnetic insulators of 3d metals it missed by 0.7 eV on average."}, "notes": ["Whether the gap is direct is judged in the zone of the magnetic cell, which is twice as large as the crystal's primitive cell and folds its bands.", "Spin–orbit coupling, which is left out, may change this gap.", "An atomic sphere holds only a third to three quarters of a 4d or 5d ion's spin.", "The remaining notes are on the crystal's structure and ground state.", "The magnetic orders were compared without spin–orbit coupling, which is strong on Ir, and can change which is lowest.", "r²SCAN can choose the wrong magnetic order, or give one to a crystal that really has none."], "caution": "The crystal's structure or ground state is in some doubt; see the notes after the results.", "structure": {"cell": {"a": 4.845, "c": 4.651}, "sites": [["Mg", "1a", 0, 0, 0], ["Ir", "1d", "1/3", "2/3", 0.5], ["F", "6l", 0.0136, 0.3413, 0.2513]], "relaxed_in": "r²SCAN", "starting_structure": "a calculated one from the Alexandria database"}, "values": {"band_gap_eV": 2.17, "gap_type": "indirect, but nearly direct", "least_direct_gap_eV": 2.18, "band_gap_with_spin_orbit_eV": null, "sizes_of_the_largest_moments_within_atomic_spheres_μB": {"Ir": 0.55}}, "ground_state": {"method": "r²SCAN", "program": "The DFT code, and the DFT code for spin–orbit coupling, in r²SCAN's locally collinear form", "energy_above_hull_meV_per_atom": 15, "band_gap_eV": 0.56, "band_gap_with_spin_orbit_eV": 0.75, "magnetic_order": "antiferromagnetic"}, "notes_on_the_results": {"notes": ["HSE06 with spin–orbit coupling isn't set up here for magnets. The change that the coupling makes in r²SCAN would leave a gap of 2.36 eV, but what it does to this partly filled shell there needn't hold in HSE06.", "The remaining notes are on the crystal's structure and ground state.", "The crystal lies 15 meV per atom above another structure of this formula, one built by analogy with a form of MgRhF₆, in space group R-3.", "Spin–orbit coupling takes the ground state's largest spin moment from 0.52 to 0.07 μB.", "The two runs' gaps are 0.77 eV with the coupling and 0.59 eV without it, and the gap that is given adds that change to the ground state's own.", "With spin–orbit coupling, Ir's spin density can point many ways within each atom, and r²SCAN has no unique form for that. The run with it takes the locally collinear form, which follows the spin's direction at each point. The gap and Ir's spin can depend strongly on that choice, and on the code. The projected form, which is the DFT code's default and takes only the spin along one axis, tends to give narrower gaps, and the multicollinear form wider ones. None is known to be the most accurate."]}, "run_times": {"this_property": ["HSE06 single point with band energies (16 atoms, 48 k-points, bands at 3 k-points, spin-polarised): 62 s on 16 vCPUs (AMD EPYC)."]}}